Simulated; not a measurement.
{"formula": "NbSbF10", "space_group": "P-1", "property": "vacancy", "of": {"defect": "Sb vacancy", "charge": 0}, "method": {"name": "r²SCAN+rVV10 supercell, relaxed in a fixed cell", "program": "dft", "known_error": "In 25 pure metals the vacancy's energy was 0.3 eV from the measured one on average and up to 1.1 eV off, and five vacancies other than O's in compounds with a gap were 0.2 to 1.1 eV too low; no alloy or metallic compound was checked, and of magnetic compounds only two oxides, whose O vacancies were 0.3 and 0.9 eV too high."}, "notes": ["Only the neutral defect was calculated, though in a crystal with a gap a charged one may cost less.", "The values leave out spin–orbit coupling.", "The remaining notes are on the crystal's structure and ground state.", "The gap of a halide in r²SCAN+rVV10 is typically 25 to 35% too narrow, by our tests."], "caution": "The crystal's structure or ground state is in some doubt; see the notes after the results.", "structure": {"cell": {"a": 5.526, "b": 7.082, "c": 9.167, "alpha": 87.46, "beta": 74.67, "gamma": 79.64}, "sites": [["Nb", "2i", 0.1698, 0.3587, 0.2123], ["Sb", "2i", 0.4712, 0.2316, 0.6876], ["F", "2i", -0.0309, 0.8172, 0.8606], ["F", "2i", 0.0438, 0.3345, 0.4171], ["F", "2i", 0.2099, 0.4644, 0.7411], ["F", "2i", 0.2018, 0.5356, 0.0567], ["F", "2i", 0.2139, 0.0955, 0.6862], ["F", "2i", 0.258, 0.975, 0.3566], ["F", "2i", 0.2931, 0.5946, 0.3039], ["F", "2i", 0.4352, 0.197, 0.8955], ["F", "2i", 0.4837, 0.7017, 0.5154], ["F", "2i", 0.501, 0.2432, 0.1794]], "relaxed_in": "r²SCAN+rVV10", "starting_structure": "a measured one from the Crystallography Open Database"}, "values": {"formation_energy_with_its_atom_put_in_its_element_eV": null, "element_as": null, "change_of_net_moment_muB": null}, "ground_state": {"method": "r²SCAN+rVV10", "program": "dft", "energy_above_hull_meV_per_atom": 0, "magnetic_order": "none"}, "notes_on_the_results": {"notes": ["Its energy isn't settled. Of the 56 atoms over 5.0 Å away, it moves 1 by more than the 0.5 Å that is allowed. The largest such move is F's 0.52 Å, so the supercell may be too small for it, or the crystal unstable. In a supercell of 96 atoms that repeats every 11.4 Å, the calculation gave 15.71 eV for the vacancy, against rhombohedral Sb (space group R-3m). The cell's net moment changed by 1.00 μB. A lone vacancy's energy in this crystal may be very different, so nothing here counts as a value. A learned potential (PET-OMat) gave DFT its first guess. Ten further starting structures for DFT had a new bond or two between the vacancy's anions, or one anion moved into the empty site. Those gave no clearly lower form.", "The remaining notes are on the crystal's structure and ground state.", "The crystal's relaxation moved far from the starting structure.", "Its volume ends 10% smaller than in the measured structure from which it began. The calculation leaves out thermal and zero-point expansion."]}, "run_times": {"this_property": ["The learned potential PET-OMat, relaxations of a supercell with a vacancy (95 atoms, 1 defect position): 7.4 min on 16 vCPUs (AMD EPYC).", "r²SCAN+rVV10 relaxation in a fixed cell, 26 runs (8 k-points): from 69 s (96 atoms, 7 steps) to 8.1 min (95 atoms, spin-polarised, 32 steps) on 16 vCPUs (AMD EPYC), summing to 1.7 h.", "r²SCAN+rVV10 single point, 26 runs: from 7 s (24 atoms, 32 k-points) to 3.3 min (95 atoms, 8 k-points, spin-polarised) on 16 vCPUs (AMD EPYC), summing to 32 min.", "Together these used 38 vCPU-hours.", "Its runs, timed or not, include those on the perfect crystal, but not any shared ones behind its element's energy."]}}